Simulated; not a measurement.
{"formula": "NbRhIrPt", "space_group": "Pmmm", "property": "orbital make-up of the electronic states", "method": {"name": "r²SCAN, with Löwdin's projections of the states", "program": "our DFT code", "known_error": "In our tests on 61 crystals, our DFT code and VASP agreed within 0.05 eV on a centre and 1 point on a share nine times in ten, but another choice of orbitals often changes a share by 10 to 60% of itself, and typically moves a centre by 0.1 eV, or by 0.3 for an early metal's d and 0.7 for a metal's p."}, "notes": ["Our DFT code projects the states on free atoms' orbitals, made orthogonal by Löwdin's method, and our own script averages over energy, so counts and shares are approximate.", "A shell's centre is the mean energy of the middle 80% of its filled states, over all its element's atoms, and its marks are the means around their 10% and 90% points. Its count includes its share of the bonds, so a formally empty shell has one too.", "Energies are from the Fermi level, and states are counted down to −12 eV, or −17 for Nb 4d. A shell may have gaps between its marks, so its centre is a mean and needn't be a level. Weight in a distant band can pull a mark far out, and the centre too.", "Densities of states are of both spins, and are converged to about 5%, except beside narrow peaks and in dips. Those at the Fermi level are averaged over about 0.1 eV, so beside a steep edge they take in its tail.", "The rest of the states lies in shells that aren't named, such as most elements' outer s, or in no orbital, as between the atoms. Most metals' empty p shells aren't projected on, so their neighbours' counts and shares take in part of that weight.", "These states are calculated without spin–orbit coupling, which would split Ir 5d and Pt 5d."], "structure": {"cell": {"a": 3.842, "b": 3.932, "c": 3.957}, "sites": [["Nb", "1a", 0, 0, 0], ["Rh", "1d", 0.5, 0, 0.5], ["Ir", "1f", 0.5, 0.5, 0], ["Pt", "1g", 0, 0.5, 0.5]], "relaxed_in": "r²SCAN", "starting_structure": "a calculated one from the Alexandria database"}, "values": {"filled_shells": {"Nb 4d": {"electrons_per_atom": 4.0, "centre_eV": -3.83, "lower_mark_eV": -6.5, "upper_mark_eV": -1.3}, "Rh 4d": {"electrons_per_atom": 8.2, "centre_eV": -3.23, "lower_mark_eV": -5.9, "upper_mark_eV": -1.1}, "Ir 5d": {"electrons_per_atom": 7.9, "centre_eV": -3.5, "lower_mark_eV": -6.1, "upper_mark_eV": -1.1}, "Pt 5d": {"electrons_per_atom": 8.8, "centre_eV": -4.44, "lower_mark_eV": -6.3, "upper_mark_eV": -1.8}}, "states_at_the_fermi_level_per_eV_per_atom": 0.64, "mean_states_per_eV_per_atom_in_ranges_from_the_fermi_level": {"−1.5 to 0 eV": 0.66, "−0.3 to 0 eV": 0.55, "0 to 0.3 eV": 0.57, "0 to 1.5 eV": 0.92}, "shares_at_the_fermi_level_percent": {"Rh 4d": 34, "Ir 5d": 29, "Pt 5d": 21, "Nb 4d": 11, "the rest": 4}, "states_at_the_fermi_level_per_eV_per_atom_of_its_element": {"Nb 4d": 0.29, "Rh 4d": 0.88, "Ir 5d": 0.73, "Pt 5d": 0.55}}, "ground_state": {"method": "r²SCAN", "program": "our DFT code", "energy_above_hull_meV_per_atom": 30, "magnetic_order": "none"}, "notes_on_the_results": {"notes": ["Within 1.5 eV of the Fermi level the density of states, per eV and atom and averaged over about 0.1 eV, is highest (1.62) at +1.05 eV. Within 1.5 eV of the Fermi level it is lowest (0.34) at +0.40 eV."]}, "run_times": {"this_property": ["Our DFT code, r²SCAN single point with density of states (4 atoms, 9×9×9 k-mesh, 17×17×17 k-mesh for the density of states): 26 s on 4 vCPUs (AMD EPYC)."]}}